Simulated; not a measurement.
{"material": "Mo(110) on S-ended Ti₂SC(0001) (211 MAX structure)", "family": "metal films on conducting carbides and nitrides", "design": {"metal": "Mo(110)", "substrate": "Ti2SC(0001):S"}, "interface": "Mo(110) on S-ended Ti₂SC(0001) (211 MAX structure)", "metal_structure": "bcc", "model": "A clean film on a clean face, at 0 K. It is strained to a common cell with at least six of its atoms to a layer, and never to a smaller one or a multiple of that, even where the two lattices match, so it usually meets the face at many different sites. The work of adhesion is the work to part them, or twice the metal's surface energy if that is less. The contact angle follows from it by the Young–Dupré equation.", "method": "r²SCAN+rVV10 with PAW at 450 eV, in the DFT code. The learned potential PET-MAD searched for the face's reconstruction and the film's placing, and DFT relaxed the lowest that it found, with the ceramic's lower half held and the film's outer layers rigid. There is no dipole correction. Each material's crystal and surface energy, and an insulator's band edges, were calculated once beforehand, and aren't among this design's timed runs.", "check_against_measurements": {"summary": "The work of adhesion was compared with published wetting, mostly read at second hand (Samsonov 1980, Xiao 1996, Nicholas 1998, Frage 2002, and others). Nearly all is of liquid drops, whose works were divided by 0.78, the median ratio of the liquids' measured tensions to the calculated surface energies. Only six pairs on these crystals were scored, too few for a verdict. Changes between Ag, Cu, Co and Ni on TiN were 0.89 J/m² off, against 1.68 for predicting none. The one change of substrate was 2.7 J/m² off, against a single doubtful angle for Co on ZrN, so the least change is supported only for a change of metal. On TiN and TiC, Ag, Cu, Co and Sn came out 0.5 to 1.2 J/m² too high. Pairs that reacted in the laboratory or were disputed were left out, though some are allowed here, such as Co on TiC. The angle was not scored, and the height is unchecked. Those six are all on the rock salt structure. Two that were found later, Cu on Mo₂C and Ag on Ti₂SnC, were missed by 0.1 and 0.2 J/m². The second was calculated to wet fully, so its value is just twice silver's surface energy. The other structures are unchecked, as are films of Sb, Bi and compounds.", "properties": {"work of adhesion": {"bar": "missed, with an error in a change of 1.30 J/m² where at most 0.45 was allowed, on 4 independent changes where 8 were needed", "least_change_taken_as_resolved": "1.5 J/m²"}}}, "known_limit": "The work to part is the strained film's, while the metal's surface energy is the unstrained one. The contact angle, the cap on the work of adhesion and any interface energy therefore mix the two, and may be biased where the strain changes the film's area by over 5%, as it does in this cell. The size of that bias wasn't calculated.", "warnings": ["This face's ending names its highest atoms, or an ionic crystal's highest cation, which needn't make up its whole outer plane."], "work_of_adhesion_J_per_m2": 3.18, "work_to_part_J_per_m2": 3.18, "work_to_part_before_sides_relax_J_per_m2": 3.86, "work_to_part_by_PET_MAD_J_per_m2": 2.51, "given_back_as_sides_relax_J_per_m2": {"film": 0.16, "ceramic": 0.52}, "contact_angle_degrees": 93, "metal_surface_energy_J_per_m2": 3.37, "ceramic_surface_energy_mean_of_both_faces_J_per_m2": 2.76, "first_layer_above_highest_ceramic_atom_angstrom": 1.91, "first_layer_to_nearest_ceramic_atom": {"Mo–S": {"least_angstrom": 2.37, "mean_angstrom": 2.44, "film_atoms": 6, "film_atoms_near_the_least": 6, "near_means_within_angstrom": 0.35}, "Mo–Ti": {"least_angstrom": 3.57, "mean_angstrom": 3.92, "film_atoms": 6, "film_atoms_near_the_least": 4, "near_means_within_angstrom": 0.35}, "Mo–C": {"least_angstrom": 4.93, "mean_angstrom": 5.03, "film_atoms": 6, "film_atoms_near_the_least": 6, "near_means_within_angstrom": 0.35}}, "in_the_top_angstrom_of_a_cell_of_the_bare_face": "1 S", "area_angstrom2": 44.2, "film_principal_strains": [0.0375, 0.0165], "angle_as_laid_between_film_shortest_in_plane_bond_and_face_shortest_repeat_degrees": 19.1, "k_mesh": [5, 3, 1], "crystals": ["Ti₂SC is indexed in P63/mmc, with a = 3.195 Å, c = 11.201 Å, as DFT relaxed it. It started from the Crystallography Open Database's entry 9008971, which PET-MAD relaxed first."], "structure_relaxed_by_PET_MAD": {"cell_angstrom": [[4.793, -2.767, 0.0], [1.598, 8.302, 0.0], [0.0, 0.0, 29.175]], "elements": ["S", "S", "S", "S", "S", "Ti", "Ti", "Ti", "Ti", "Ti", "C", "C", "C", "C", "C", "Ti", "Ti", "Ti", "Ti", "Ti", "S", "S", "S", "S", "S", "Ti", "Ti", "Ti", "Ti", "Ti", "C", "C", "C", "C", "C", "Ti", "Ti", "Ti", "Ti", "Ti", "Mo", "Mo", "Mo", "Mo", "Mo", "Mo", "Mo", "Mo", "Mo", "Mo", "Mo", "Mo", "Mo", "Mo", "Mo", "Mo", "Mo", "Mo", "Mo", "Mo", "Mo", "Mo", "Mo", "Mo"], "positions_angstrom": [[1.621, 4.634, 14.855], [4.742, -0.887, 15.146], [3.18, 1.895, 15.151], [4.826, 4.557, 14.975], [3.176, 7.344, 14.93], [4.792, 0.94, 13.354], [4.782, 6.447, 13.361], [1.596, 0.922, 13.373], [3.198, 3.695, 13.322], [1.611, 6.454, 13.296], [3.213, 5.528, 12.163], [1.588, 2.767, 12.199], [4.793, 2.756, 12.166], [6.399, 5.554, 12.188], [3.183, 0.002, 12.212], [1.598, 4.606, 11.053], [4.788, -0.915, 11.082], [3.186, 1.841, 11.074], [4.802, 4.616, 11.058], [1.604, -0.914, 11.065], [4.793, 0.922, 9.363], [3.196, -1.845, 9.363], [1.598, 0.922, 9.363], [3.196, 3.69, 9.363], [1.598, 6.457, 9.363], [1.598, 4.612, 7.686], [4.793, -0.922, 7.686], [3.196, 1.845, 7.686], [4.793, 4.612, 7.686], [1.598, -0.922, 7.686], [3.195, 5.535, 6.503], [1.598, 2.768, 6.503], [4.793, 2.768, 6.503], [4.793, -2.767, 6.503], [3.195, 0.0, 6.503], [4.793, 0.923, 5.5], [3.195, -1.844, 5.5], [1.597, 0.923, 5.5], [3.195, 3.69, 5.5], [1.597, 6.458, 5.5], [1.895, 4.728, 17.195], [1.451, 1.932, 17.129], [2.521, 7.471, 17.233], [4.298, 3.379, 17.11], [3.864, 0.572, 17.131], [4.81, 6.138, 16.882], [3.412, 5.416, 19.267], [2.865, 2.65, 19.268], [2.369, -0.142, 19.227], [0.969, 6.822, 19.238], [0.453, 4.024, 19.241], [-0.064, 1.249, 19.223], [1.933, 4.723, 21.452], [1.4, 1.956, 21.452], [2.465, 7.491, 21.452], [4.329, 3.34, 21.452], [3.797, 0.572, 21.452], [4.862, 6.107, 21.452], [3.397, 5.415, 23.675], [2.865, 2.648, 23.675], [2.332, -0.12, 23.675], [1.001, 6.799, 23.675], [0.468, 4.031, 23.675], [-0.064, 1.264, 23.675]]}, "structure_relaxed_by_DFT": {"cell_angstrom": [[4.793, -2.767, 0.0], [1.598, 8.302, 0.0], [0.0, 0.0, 29.175]], "elements": ["S", "S", "S", "S", "S", "Ti", "Ti", "Ti", "Ti", "Ti", "C", "C", "C", "C", "C", "Ti", "Ti", "Ti", "Ti", "Ti", "S", "S", "S", "S", "S", "Ti", "Ti", "Ti", "Ti", "Ti", "C", "C", "C", "C", "C", "Ti", "Ti", "Ti", "Ti", "Ti", "Mo", "Mo", "Mo", "Mo", "Mo", "Mo", "Mo", "Mo", "Mo", "Mo", "Mo", "Mo", "Mo", "Mo", "Mo", "Mo", "Mo", "Mo", "Mo", "Mo", "Mo", "Mo", "Mo", "Mo"], "positions_angstrom": [[1.597, 4.626, 14.802], [4.714, -0.873, 15.126], [3.175, 1.903, 15.135], [4.83, 4.571, 14.927], [3.158, 7.362, 14.862], [4.78, 0.939, 13.296], [4.756, 6.45, 13.313], [1.588, 0.918, 13.315], [3.186, 3.708, 13.284], [1.603, 6.453, 13.261], [3.201, 5.53, 12.144], [1.576, 2.77, 12.186], [4.781, 2.759, 12.157], [6.391, 5.554, 12.174], [3.172, 0.003, 12.192], [1.597, 4.608, 11.048], [4.778, -0.912, 11.077], [3.177, 1.842, 11.071], [4.8, 4.612, 11.055], [1.595, -0.918, 11.056], [4.793, 0.922, 9.363], [3.196, -1.845, 9.363], [1.598, 0.922, 9.363], [3.196, 3.69, 9.363], [1.598, 6.457, 9.363], [1.598, 4.612, 7.686], [4.793, -0.922, 7.686], [3.196, 1.845, 7.686], [4.793, 4.612, 7.686], [1.598, -0.922, 7.686], [3.195, 5.535, 6.503], [1.598, 2.768, 6.503], [4.793, 2.768, 6.503], [4.793, -2.767, 6.503], [3.195, 0.0, 6.503], [4.793, 0.923, 5.5], [3.195, -1.844, 5.5], [1.597, 0.923, 5.5], [3.195, 3.69, 5.5], [1.597, 6.458, 5.5], [1.936, 4.708, 17.143], [1.495, 1.938, 17.046], [2.548, 7.459, 17.166], [4.307, 3.387, 17.019], [3.941, 0.553, 17.062], [4.861, 6.114, 16.861], [3.45, 5.409, 19.201], [2.888, 2.62, 19.201], [2.404, -0.138, 19.15], [0.991, 6.8, 19.173], [0.494, 4.019, 19.182], [-0.042, 1.247, 19.172], [1.963, 4.713, 21.351], [1.43, 1.946, 21.351], [2.496, 7.48, 21.351], [4.36, 3.33, 21.351], [3.827, 0.562, 21.351], [4.892, 6.097, 21.351], [3.428, 5.405, 23.574], [2.895, 2.638, 23.574], [2.362, -0.13, 23.574], [1.031, 6.789, 23.574], [0.498, 4.021, 23.574], [-0.034, 1.254, 23.574]]}, "notes_on_the_results": {"warnings": ["The ceramic's top, from which the height is taken, is at its highest S, and 0.22 Å above the bare face's. Of the atoms in its outer 1 Å, 2 of 5 S have risen by 0.21 to 0.22 Å and 1 of 5 S has sunk by 0.11 Å. The rest have kept their heights within 0.1 Å."]}, "run_times": ["search of a film's placings with PET-MAD (64 atoms): 34 s on 16 vCPUs (AMD EPYC).", "r²SCAN+rVV10 relaxation of a slab, 5 runs (24 to 64 atoms): 29 to 170 s each on 16 vCPUs (AMD EPYC)."]}